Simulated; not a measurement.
{"formula": "Ag2GeO3", "space_group": "P2_12_12_1", "property": "point defect", "of": {"defect": "Ga on Ge's site"}, "method": {"name": "r²SCAN supercell at one k-point, searched from several starting structures in PBEsol, relaxed in VASP, given its energies by single points in our DFT code, corrected for its size, and set against HSE06's band edges", "program": "VASP 6.6.1 for the supercells' structures, with our DFT code for their energies, our DFT code for the band edges and the permittivity, and pydefect 0.10.1 for the correction", "known_error": "Twenty-four acceptors' levels were 0.26 eV from measured ones on average, and mostly too deep, and localised holes were up to 0.8 eV too deep; formation energies were 0.5 eV off for Schottky and Frenkel pairs, nearly all in halides, and a like calculation of neutral oxygen vacancies was 0.8 eV off. All those tests but the oxygen vacancies' had VASP's energies for the supercells, and not our DFT code's. The cells weren't relaxed again in our DFT code, which would usually change the energies only slightly. A capture's relaxation and emission peak are more sensitive to that."}, "notes": ["Only the nearest neighbours are listed, so longer bonds may be left out.", "The remaining notes are on the crystal's structure and ground state.", "r²SCAN puts Cu's and Ag's filled d levels too high, so such a compound's gap is typically 0.8 to 1.5 eV too narrow, and can close."], "caution": "Some of these results are doubtful; see the notes after them.", "values": {"host_band_gap_eV": 1.31, "stable_charges": [0, -1], "further_charges_may_be_stable": true, "transition_levels": [{"charges": "0/-1", "above_valence_band_eV": 0.54, "below_conduction_band_eV": 0.77, "kind": "hole localised at the defect"}], "formation_energy_with_fermi_level_at_valence_band_top_eV": {"0": 1.07, "-1": 1.61}, "formation_energy_with_fermi_level_in_mid_gap_eV": 0.96, "growth_for_these_energies": {"chemical_potentials_from_elements_at_0_K_eV": {"Ga": -4.87, "Ge": -4.7}, "in_equilibrium_with": ["the phases into which the crystal would decompose, in its place", "solid GeO₂ from the Materials Project", "solid AgGaO₂ from the Materials Project", "solid Ag₅GeO₄ from the Materials Project"]}, "unpaired_electrons": {"0": 1, "-1": 0}, "capture_of_a_carrier": {"charge_before": 0, "captures": "electron", "zero_phonon_line_eV": 0.77, "relaxation_energy_eV": 0.46, "mean_phonon_energy_meV": 47, "huang_rhys_factor": 9.8, "classical_barrier_to_nonradiative_capture_eV": 0.05, "emission_peak_if_radiative_eV": null, "emission_width_at_300_K_eV": null}}, "structure": {"cell": {"a": 4.655, "b": 6.985, "c": 10.569}, "sites": [["Ag", "4a", 0.0174, 0.1039, 0.2729], ["Ag", "4a", 0.0905, 0.1292, 0.6245], ["Ge", "4a", 0.019, 0.6319, 0.5646], ["O", "4a", 0.1516, 0.9154, 0.959], ["O", "4a", 0.1945, 0.6436, 0.7107], ["O", "4a", 0.2279, 0.3282, 0.9404]], "relaxed_in": "r²SCAN", "starting_structure": "a calculated one from the Materials Project"}, "ground_state": {"method": "r²SCAN", "program": "our DFT code", "energy_above_hull_meV_per_atom": 15, "magnetic_order": "none"}, "notes_on_the_results": {"notes": ["Charges from +1 to −1 were calculated, in a supercell of 96 atoms whose images lie 11.6 Å apart. There, at one mean-value k-point, away from Γ, VASP relaxed six defect structures with PBEsol, and then, with r²SCAN, the best at each charge that the defect held. A relaxation stops, often at its first step in the second functional, once it is predicted to gain under 4 meV more in the first or 8 meV in the second, and that gain is counted. One that runs out of steps may have up to 50 meV left. The size correction (after Kumagai and Oba) uses a static permittivity of 9.2 to 9.7 by axis, from our DFT code's perturbation theory with r²SCAN. That functional gives this crystal a direct gap of only 0.51 eV, so the permittivity is a rough one, from a coarse k-mesh that avoids the points of high symmetry.", "Aligned by the mean electrostatic potential, HSE06's valence-band top lies 0.71 eV below r²SCAN's, and its conduction-band bottom 0.19 eV above r²SCAN's, whose gap is 0.41 eV with the supercell's settings. Unless it is said below, a deep level stays put while those edges move, so its depth changes by that edge's shift.", "The formation energies and levels are from single points in our DFT code with r²SCAN, at the same k-point, on the structures that VASP relaxed: the perfect cell's and the defect's at charges of 0 and −1, and also as the trapped hole distorts it. The elements' energies are our DFT code's too, as the chemical potentials are. The structures, the spins, the orbitals that decide which states count and the relaxation that follows a capture are VASP's. So are r²SCAN's own gap and band edges above.", "At the level (0/−1) the hole is localised on a single Ag (one with 3 O neighbours). Its energy is taken from the orbital that it empties, in the distorted cell with that orbital filled, since r²SCAN would spread it out, and moves with the valence-band top from r²SCAN to HSE06. It isn't known whether the defect can turn positive, since no starting structure put a second hole into the first one's distortion.", "At a charge of −1, it has 4 O at 1.82 to 1.89 Å, where Ge had 4 O at 1.73 to 1.79 Å. At a charge of 0 the defect has the localised hole. 51% of its orbital is on one Ag, with 14% on one O nearby. The Ag's 3 bonds to O, of 2.32 to 2.37 Å, shorten by between 0.09 and 0.15 Å.", "By these energies the crystal can't form from O₂ at 1000 K and 1 bar (−1.10 eV for O), so, of the growths that its competing phases allow, the one that needs the least of that gas is taken, whether or not it is the best. These energies put the crystal 15 meV per atom above its competing phases of other formulas, which is within the functional's error, so it is taken as level with them, which narrows the chemical potentials' range or fixes them.", "At a charge of 0 the defect can capture an electron from the conduction-band bottom, which frees 0.77 eV. The atoms then move, by 3.6 amu^½ Å in mass-weighted distance, and give 0.46 eV to phonons, so the emission peaks at 0.31 eV. Of that relaxation, 0.13 eV is the correction for the cell's size, mostly for the ions' polarisation beyond it. The motion and its forces are only those within the cell. By the forces that set off that motion, the phonons' mean energy is 47 meV, and so the Huang–Rhys factor is 9.8. That makes the band 0.35 eV wide at half its height in the cold, and 0.41 eV at 300 K. The two states' parabolas cross 0.05 eV up, which is the classical barrier to capture without light. Any error in HSE06's gap passes into these energies. Stiff modes rule the phonons' mean energy, so the Huang–Rhys factor is a lower bound. By these energies so much of what the capture frees goes to phonons that it would hardly give light, so its peak and width are only for information. In our tests in GaN, this method's emission peaks were 0.15 to 0.9 eV too low."]}, "run_times": {"this_property": ["Our DFT code, r²SCAN single point, 5 runs: from 24 s (24 atoms, 36 k-points) to 3.6 min (96 atoms, 1 k-point, spin-polarised) on 4 vCPUs, summing to 8.8 min.", "Our DFT code, HSE06 single point with band energies (24 atoms, 64 k-points, bands at 1 k-point): 2.7 min on 32 vCPUs (AMD EPYC).", "Our DFT code, r²SCAN single point with band energies, 2 runs (24 atoms, 64 k-points): 93 s (bands at 14 k-points) and 1.7 min (bands at 4 k-points) on 4 vCPUs (Intel Xeon).", "Our DFT code, r²SCAN DFPT permittivity and Born charges with their ground state (24 atoms, 30 k-points): 5.7 min on 16 vCPUs (AMD EPYC).", "Our DFT code, r²SCAN DFPT Γ-point phonons with their ground state (24 atoms, 30 k-points): 79 min on 16 vCPUs (AMD EPYC).", "pydefect, finite-size charge corrections, 12 runs: 2 to 3 s each on 4 vCPUs, summing to 26 s.", "Its runs, timed or not, include those on the perfect crystal, and any on an element, but not those behind its hull of competing phases."]}}